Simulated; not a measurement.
{"formula": "Mg3Pt2Ga", "space_group": "Ibam", "property": "orbital make-up of the electronic states", "method": {"name": "r²SCAN, with Löwdin's projections of the states", "program": "our DFT code", "known_error": "In our tests on 61 crystals, our DFT code and VASP agreed within 0.05 eV on a centre and 1 point on a share nine times in ten, but another choice of orbitals often changes a share by 10 to 60% of itself, and typically moves a centre by 0.1 eV, or by 0.3 for an early metal's d and 0.7 for a metal's p."}, "notes": ["Our DFT code projects the states on free atoms' orbitals, made orthogonal by Löwdin's method, and our own script averages over energy, so counts and shares are approximate.", "A shell's centre is the mean energy of the middle 80% of its filled states, over all its element's atoms, and its marks are the means around their 10% and 90% points. Its count includes its share of the bonds, so a formally empty shell has one too.", "Energies are from the Fermi level, and states are counted down to −12 eV, or −17 for Ga 4s and Ga 4p. A shell may have gaps between its marks, so its centre is a mean and needn't be a level. Weight in a distant band can pull a mark far out, and the centre too.", "Densities of states are of both spins, and are converged to about 5%, except beside narrow peaks and in dips. Those at the Fermi level are averaged over about 0.1 eV, so beside a steep edge they take in its tail.", "These states are calculated without spin–orbit coupling, which would split Pt 5d."], "caution": "Some of these results are doubtful; see the notes after them.", "values": {"filled_shells": {"Pt 5d": {"electrons_per_atom": 9.4, "centre_eV": -3.51, "lower_mark_eV": -4.7, "upper_mark_eV": -2.4}, "Ga 4s": {"electrons_per_atom": 1.3, "centre_eV": -7.02, "lower_mark_eV": -9.9, "upper_mark_eV": -1.3}, "Ga 4p": {"electrons_per_atom": 2.6, "centre_eV": -4.2, "lower_mark_eV": -7.6, "upper_mark_eV": -0.6}}, "states_at_the_fermi_level_per_eV_per_atom": 0.4, "mean_states_per_eV_per_atom_in_ranges_from_the_fermi_level": {"−1.5 to 0 eV": 0.29, "−0.3 to 0 eV": 0.31, "0 to 0.3 eV": 0.37, "0 to 1.5 eV": 0.35}, "shares_at_the_fermi_level_percent": {"Ga 4p": 25, "Pt 5d": 19, "Ga 4s": 4, "the rest": 52}, "states_at_the_fermi_level_per_eV_per_atom_of_its_element": {"Pt 5d": 0.22, "Ga 4s": 0.098, "Ga 4p": 0.59}}, "structure": {"cell": {"a": 5.527, "b": 14.067, "c": 5.523}, "sites": [["Mg", "4a", 0, 0, 0.25], ["Mg", "8j", 0.2108, 0.1849, 0], ["Pt", "8j", 0.2232, 0.3779, 0], ["Ga", "4b", 0.5, 0, 0.25]], "relaxed_in": "r²SCAN", "starting_structure": "a calculated one from the Alexandria database"}, "ground_state": {"method": "r²SCAN", "program": "our DFT code", "energy_above_hull_meV_per_atom": 103, "magnetic_order": "none"}, "notes_on_the_results": {"notes": ["Within 1.5 eV of the Fermi level the density of states, per eV and atom and averaged over about 0.1 eV, is highest (0.40) at the Fermi level. Within 1.5 eV of the Fermi level it is lowest (0.22) at −0.95 eV.", "The rest of the states lies in shells that aren't named, such as most elements' outer s, or in no orbital, as between the atoms. At the Fermi level it is so large that the named shells are a poor description. Most metals' empty p shells aren't projected on, so their neighbours' counts and shares take in part of that weight.", "The remaining notes are on the crystal's structure and ground state.", "Another structure of this formula, one built by analogy with a form of Mg₃Pt₂Al, in space group Fd-3m, lies 95 meV per atom below the crystal."]}, "run_times": {"this_property": ["Our DFT code, r²SCAN single point with density of states (12 atoms, 7×7×7 k-mesh, 13×13×13 k-mesh for the density of states): 79 s on 16 vCPUs (Intel Xeon)."]}}